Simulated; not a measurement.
{"material": "amorphous Hf₅₆La₄₄ oxide", "family": "amorphous high-κ oxides", "design": {"base": "Hf", "second": "La", "second_percent": 44, "third": null, "third_percent": 0, "fourth": null, "fourth_percent": 0, "nitrogen": 0}, "nominal_atomic_percent": {"Hf": 20.14, "La": 15.83, "O": 64.03}, "method": "One cell of this glass, which learned potentials quenched from the melt and DFT then relaxed. One cell's values scatter about the glass's. Springs kept the hot anions from pairing. So fast a quench leaves more disorder than a real glass has, and the composition may really crystallise or unmix. VASP then calculated the cells in r²SCAN+rVV10 at one k-point, without spin. A cell counts as relaxed if no force is over 0.15 eV/Å. A learned potential proposes how the ions follow a strain or a field, and directions in which it slides are pinned. That can leave one cell's modulus a fifth too high. The moduli are Voigt's averages, an upper bound. Neighbours are counted within 1.32 times the cation's usual distance to its three nearest anions, and their means are over the cations. The mean bond length averages each kind of bond's median. The formation energy is from the elements' crystals and molecules, whose runs had their own cutoff and k-meshes, with no correction. The electrons' responses are plain r²SCAN's. The spectrum is of independent electrons on a finer mesh, with the empty bands raised by HSE06's shift. Tauc's line is fitted where α is 30,000 to 200,000 per cm, and no gap is given where it ends well below the cells' lowest transitions. The index is at 633 nm, from ε∞ in a finite field, with that spectrum's dispersion.", "check_against_measurements": {"summary": "Against measurements on dense films and bulk glasses of oxides and oxynitrides, this method's mean error, and its root-mean-square error in a change, were: density 1% low and 5% (45 cases); Young's modulus 18% low and 21% (29 cases); index 1% high and 3% (34 cases); dielectric constant κ 3% low and 37% (76 cases); Tauc gap 13% low and 23% (31 cases, and 1 with no value). Over amorphous materials of all sorts, they were 1% high and 2% for 50 bond lengths, and 1% high and 13% for 53 coordination numbers. No formation energy or thermal conductivity was compared.", "properties": {"density": {"bar": "met", "least_change_taken_as_resolved": "12%"}, "Young's modulus": {"bar": "missed, with an error in a change of 21% (23% among films), against a bar of 11% and 64% for predicting no change", "least_change_taken_as_resolved": "26%"}, "refractive index": {"bar": "missed, with an error in a change of 4.1% among films, against a bar of 3.5% and 19% for predicting no change", "least_change_taken_as_resolved": "7%"}, "dielectric constant κ": {"bar": "missed, with an error in a change of 37% (45% among films), against a bar of 15% and 90% for predicting no change", "least_change_taken_as_resolved": "57%"}, "Tauc gap": {"bar": "missed, with an error in a change of 23%, against a bar of 9% and 39% for predicting no change", "least_change_taken_as_resolved": "26%"}, "mean bond length": {"bar": "missed, with an error in a change of 2.7% among films, against a bar of 2% and 22% for predicting no change", "least_change_taken_as_resolved": "4%"}, "mean coordination number": {"bar": "missed, with an error in a change of 13% (15% among films), against a bar of 10% and 69% for predicting no change", "least_change_taken_as_resolved": "17%"}}}, "known_limit": "In the comparison with measurements, five of nine films with much La or Zr had a calculated κ of 1.6 to 1.8 times the measured one, though two of LaLuO₃ had a third too little. So a rise in κ that comes from adding either may not be real.", "atoms_in_the_cell": {"Hf": 20, "La": 16, "O": 64}, "density_g_per_cm3": 7.971, "youngs_modulus_gpa": 110.594, "mean_coordination": 6.5, "mean_bond_length_angstrom": 2.283, "formation_energy_ev_per_atom": -3.765, "bulk_modulus_gpa": 102.763, "shear_modulus_gpa": 41.872, "failures": [], "structure_from_the_learned_potential": {"cubic_cell_side_angstrom": 11.291, "positions_angstrom": {"Hf": [[11.155, 6.88, 2.948], [6.435, 3.059, 10.928], [8.626, 4.53, 4.025], [6.254, 9.09, 9.34], [6.453, 1.5, 3.328], [5.135, 4.681, 3.497], [10.09, 4.655, 0.443], [9.487, 8.305, 0.472], [8.617, 5.605, 8.974], [2.6, 3.376, 9.501], [3.511, 8.834, 7.667], [9.417, 1.665, 1.609], [9.477, 1.416, 5.223], [3.745, 9.679, 0.165], [0.733, 1.133, 10.898], [1.855, 9.271, 5.281], [7.029, 10.866, 0.558], [4.24, 0.564, 8.925], [9.194, 8.918, 8.744], [11.207, 3.746, 6.9]], "La": [[6.153, 3.362, 6.917], [2.599, 5.685, 5.949], [6.698, 10.838, 6.256], [3.287, 1.149, 5.181], [4.873, 8.976, 3.437], [0.753, 10.776, 2.74], [9.026, 1.832, 8.905], [6.784, 6.468, 0.974], [0.809, 3.453, 3.425], [9.432, 8.718, 5.404], [3.58, 1.857, 1.375], [0.754, 11.162, 7.641], [2.815, 5.986, 1.324], [0.733, 6.864, 8.87], [6.468, 6.915, 6.249], [4.636, 5.918, 9.35]], "O": [[9.608, 6.363, 4.058], [10.624, 1.68, 6.869], [5.424, 4.792, 0.06], [10.495, 1.363, 3.35], [7.909, 1.521, 6.668], [2.899, 6.894, 8.07], [9.443, 7.107, 7.819], [4.839, 5.382, 5.316], [4.793, 1.402, 7.198], [5.445, 0.068, 4.308], [5.479, 10.86, 10.375], [10.067, 9.895, 7.316], [1.898, 2.743, 0.107], [1.376, 8.752, 7.222], [5.207, 10.217, 7.981], [0.507, 5.652, 6.924], [2.525, 5.267, 10.335], [7.498, 4.91, 5.556], [2.318, 1.183, 9.172], [8.011, 2.432, 4.102], [7.011, 4.836, 2.762], [2.088, 1.536, 3.137], [9.272, 6.5, 1.273], [10.632, 8.595, 10.131], [9.548, 3.663, 2.216], [10.75, 0.29, 0.965], [2.255, 11.221, 0.549], [4.506, 2.207, 10.285], [3.127, 9.799, 9.483], [7.491, 8.971, 7.602], [10.849, 0.464, 9.494], [6.756, 5.441, 8.207], [0.804, 11.008, 5.221], [2.892, 10.112, 3.758], [0.391, 5.39, 1.526], [3.638, 8.16, 5.621], [8.837, 10.844, 4.983], [0.871, 3.374, 8.622], [7.86, 0.414, 2.248], [6.863, 8.665, 4.837], [1.641, 3.381, 5.606], [2.939, 8.346, 1.301], [5.185, 2.761, 4.351], [6.851, 2.695, 9.047], [5.255, 7.76, 8.109], [7.907, 1.464, 11.257], [7.798, 9.096, 1.208], [10.922, 8.576, 1.808], [5.893, 2.255, 1.559], [8.105, 4.497, 10.869], [1.516, 6.022, 3.744], [3.874, 4.098, 8.08], [3.449, 4.093, 2.55], [4.91, 6.558, 2.564], [10.465, 2.658, 11.28], [0.27, 8.44, 4.326], [9.41, 4.024, 7.979], [10.415, 5.649, 10.058], [10.207, 3.586, 5.02], [5.196, 8.156, 10.849], [3.01, 10.64, 6.666], [7.974, 7.463, 10.103], [7.986, 10.135, 10.028], [5.166, 10.488, 1.525]]}}, "structure_relaxed_by_dft": {"cubic_cell_side_angstrom": 11.24, "positions_angstrom": {"Hf": [[11.124, 6.879, 2.778], [6.402, 3.015, 10.91], [8.654, 4.51, 3.896], [6.2, 9.005, 9.395], [6.52, 1.449, 3.343], [5.315, 4.733, 3.661], [10.071, 4.686, 0.36], [9.306, 8.491, 0.507], [8.546, 5.542, 8.891], [2.565, 3.358, 9.517], [3.502, 8.801, 7.635], [9.384, 1.686, 1.606], [9.504, 1.425, 5.173], [3.614, 9.576, 0.205], [0.711, 1.166, 10.828], [1.881, 9.266, 5.247], [6.929, 10.824, 0.622], [4.21, 0.56, 8.919], [9.13, 8.784, 8.687], [11.198, 3.73, 6.891]], "La": [[6.117, 3.351, 6.881], [2.523, 5.768, 5.819], [6.687, 10.828, 6.298], [3.374, 1.251, 5.177], [4.938, 8.979, 3.47], [0.778, 10.742, 2.673], [9.011, 1.87, 8.889], [6.764, 6.438, 0.953], [0.837, 3.464, 3.385], [9.636, 8.904, 5.201], [3.593, 1.807, 1.422], [0.709, 11.079, 7.626], [2.926, 5.866, 1.367], [0.844, 6.819, 8.957], [6.582, 6.953, 6.276], [4.636, 5.848, 9.261]], "O": [[9.619, 6.322, 3.909], [10.633, 1.662, 6.836], [5.351, 4.746, 0.06], [10.531, 1.377, 3.314], [7.901, 1.597, 6.558], [2.93, 6.857, 7.992], [9.181, 7.053, 7.636], [4.773, 5.39, 5.478], [4.804, 1.371, 7.188], [5.452, 0.064, 4.309], [5.49, 10.803, 10.32], [9.964, 9.835, 7.287], [1.888, 2.763, 0.208], [1.378, 8.697, 7.191], [5.107, 10.154, 7.984], [0.53, 5.63, 7.008], [2.494, 5.278, 10.275], [7.237, 4.894, 5.2], [2.281, 1.158, 9.184], [8.137, 2.421, 3.895], [7.057, 4.71, 2.572], [2.121, 1.56, 3.194], [9.273, 6.588, 1.114], [10.528, 8.464, 10.131], [9.673, 3.717, 2.178], [10.671, 0.301, 0.933], [2.203, 11.176, 0.567], [4.46, 2.171, 10.304], [3.051, 9.722, 9.468], [7.401, 9.101, 7.711], [10.757, 0.417, 9.468], [6.701, 5.343, 8.095], [0.374, 10.67, 5.158], [2.881, 10.196, 3.789], [0.447, 5.509, 1.294], [3.659, 8.187, 5.588], [8.677, 10.887, 4.874], [0.802, 3.275, 8.673], [7.899, 0.333, 2.243], [6.833, 8.706, 4.879], [1.651, 3.393, 5.611], [2.719, 8.27, 1.319], [5.321, 2.737, 4.401], [6.787, 2.614, 9.033], [5.263, 7.731, 8.088], [7.905, 1.474, 11.221], [7.474, 8.949, 1.318], [10.596, 8.747, 1.991], [5.921, 2.041, 1.531], [8.07, 4.471, 10.776], [1.502, 5.831, 3.571], [3.845, 3.982, 8.107], [3.663, 4.071, 2.667], [5.011, 6.576, 2.703], [10.405, 2.662, 11.175], [0.536, 8.176, 4.248], [9.311, 3.993, 7.846], [10.365, 5.552, 9.857], [10.165, 3.603, 5.021], [5.034, 8.053, 10.84], [2.897, 10.668, 6.613], [7.765, 7.391, 9.964], [8.067, 9.942, 10.259], [5.012, 10.45, 1.511]]}}, "run_times": ["melt and quench on the learned potential PET-MAD-S 1.6 (with VASP's single points, to correct its pressure), 6 runs (100 to 103 atoms): 4,343 to 6,221 s each on 4 vCPUs (AMD EPYC, Intel Xeon).", "r²SCAN+rVV10 relaxation in VASP, 6 runs (100 to 103 atoms): 764 to 2,795 s each on 16 vCPUs (AMD EPYC, Intel Xeon).", "r²SCAN response to a field in VASP, 4 runs (100 to 103 atoms): 1,540 to 2,654 s each on 16 vCPUs (AMD EPYC, Intel Xeon).", "r²SCAN+rVV10 force constants in VASP, 4 runs (100 to 103 atoms): 1,345 to 2,036 s each on 16 vCPUs (AMD EPYC, Intel Xeon).", "r²SCAN+rVV10 elastic constants in VASP, 6 runs (100 to 103 atoms): 1,595 to 5,427 s each on 16 vCPUs (AMD EPYC, Intel Xeon).", "HSE06 levels in VASP, 4 runs (100 to 103 atoms): 371 to 527 s each on 16 vCPUs (AMD EPYC).", "r²SCAN optical spectrum in VASP, 4 runs (100 to 103 atoms): 1,037 to 1,358 s each on 16 vCPUs (AMD EPYC, Intel Xeon)."]}